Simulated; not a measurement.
{"formula": "Zr3BN", "space_group": "Cmcm", "property": "Bader charges", "method": {"name": "r²SCAN, with Bader's analysis of the density", "program": "our DFT code", "known_error": "In our tests on over 100 crystals, our DFT code's and VASP's mean charges of an element differed by 0.01 e in the median, and by about 0.3 e at most, in perchlorates, where our DFT code's match a calculation with all the electrons."}, "notes": ["Sites are numbered by element in the order of the structure's list, and are given only where an element's atoms differ by 0.05 e or more.", "A Bader charge is not an oxidation state: in a salt it's usually smaller, and in an alloy it also counts how the atoms share the space.", "Our own script averages the atoms' charges, and gives any maximum of the density on a bond between two like atoms of a non-metal or metalloid to those atoms.", "Electrons between the atoms, as in an electride, count as an atom's unless the density has a maximum there."], "values": {"mean_charges_e": {"Zr": 1.34, "B": -2.06, "N": -1.94}, "charges_of_unlike_sites_e": {"Zr1": 1.43, "Zr2": 1.29}, "mean_basin_volumes_Å3": {"Zr": 15.0, "B": 17.8, "N": 12.4}}, "structure": {"cell": {"a": 3.355, "b": 10.717, "c": 8.361}, "sites": [["Zr", "4c", 0, 0.0771, 0.25], ["Zr", "8f", 0, 0.3643, 0.0673], ["B", "4c", 0, 0.7413, 0.25], ["N", "4a", 0, 0, 0]], "relaxed_in": "r²SCAN", "starting_structure": "a calculated one from the Alexandria database"}, "ground_state": {"method": "r²SCAN", "program": "our DFT code", "energy_above_hull_meV_per_atom": 74, "magnetic_order": "none"}, "run_times": {"this_property": ["Our DFT code, r²SCAN single point with Bader charges (10 atoms, 600 k-points): 27 s on 4 vCPUs (AMD EPYC)."]}}